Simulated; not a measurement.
{"formula": "Zn2GeO4", "space_group": "Fd-3m", "property": "large polarons", "method": {"name": "r²SCAN, by Fröhlich's model and Feynman's solution of it, from the band masses, the Born charges and the vibrations at Γ", "program": "dft", "known_error": "In our tests on six simple semiconductors and halides, the electrons' coupling lay within 20% of the value that follows from measurements in five (listed by Devreese, arXiv:cond-mat/0004497) and was half of it in CuCl (whose measured phonon we took from memory), and holes, edges of d or f bands and compounds of Pb, Bi or Po weren't tested."}, "notes": ["Masses are in electron masses, at the polar phonons' energy from each band edge, and α is the Fröhlich coupling. The model leaves out short-range forces, which can trap a carrier whatever its α.", "The remaining notes are on the crystal's structure and ground state.", "The gap of an oxide of Zn, Cd, In or tetravalent Sn in r²SCAN is often half the real one."], "caution": "Some of these results are doubtful; see the notes after them.", "values": {"electron_frohlich_coupling": 1.15, "electron_polaron_binding_meV": 81, "electron_polaron_mass_m_e": 0.32, "hole_frohlich_coupling": 2.95, "hole_polaron_binding_meV": 214, "hole_polaron_mass_m_e": 3.5, "mean_longitudinal_polar_phonon_meV": 70}, "structure": {"origin_choice": 2, "cell": {"a": 8.329}, "sites": [["Zn", "16c", 0, 0, 0], ["Ge", "8b", 0.375, 0.375, 0.375], ["O", "32e", 0.2514, 0.2514, 0.2514]], "relaxed_in": "r²SCAN", "starting_structure": "a calculated one from the Open Quantum Materials Database"}, "ground_state": {"method": "r²SCAN", "program": "dft", "energy_above_hull_meV_per_atom": 44, "magnetic_order": "none"}, "notes_on_the_results": {"notes": ["ε∞ is 4.12 and ε₀ is 11.9, and 1/ε∞ − 1/ε₀, as a mean over directions, is 0.158. The longitudinal polar modes that screen most lie between 38 and 93 meV.", "Electrons, at Γ: the conductivity mass is 0.26, and α uses ⟨√m⟩² = 0.26. Summed over the polar modes, α is 1.15, and with a mean phonon of 70 meV the length √(ħ/2mω) is 14.5 Å. The polaron is bound by 81.0 meV, and its mass is 0.32.", "Holes, at Γ: the conductivity mass is 1.8, and α uses ⟨√m⟩² = 1.7, over 3 bands. Summed over the polar modes, α is 2.95, and with a mean phonon of 70 meV the length √(ħ/2mω) is 5.6 Å. The polaron is bound by 214 meV, and its mass is 3.5. The bands' mixing, which is left out, would make the polaron heavier. By direction and band, the masses run from about 0.91 to 7.4 or more, so one mass stands for them only roughly. So heavy a carrier, with so short a length, may really be a small polaron, which this model doesn't describe.", "The remaining notes are on the crystal's structure and ground state.", "The crystal lies 44 meV per atom above another structure of this formula, one from Alexandria in space group P4_122.", "Another structure of this formula, a measured one (COD 9014631) in space group R-3, lies 36 meV per atom below the crystal."]}, "run_times": {"this_property": ["r²SCAN DFPT Γ-point phonons, permittivity and Born charges with their ground state (14 atoms, 5×5×5 k-mesh, further k-points of its own for the field's response): 31 s on 16 vCPUs (AMD EPYC).", "r²SCAN single point with band energies (14 atoms, 4×4×4 k-mesh, bands at 49 k-points): 12 s on 4 vCPUs (AMD EPYC).", "Together these used 9.1 vCPU-minutes."]}}